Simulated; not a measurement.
{"formula": "SrY2S4", "space_group": "I-42d", "property": "refractive index and optical absorption", "method": {"name": "r²SCAN by independent particles, moved to HSE06's gap, without excitons, local fields, phonons or spin–orbit coupling", "program": "dft", "known_error": "In our tests on 54 crystals with direct gaps over 1.2 eV, it missed the refractive index measured below the gap by 3% on average, while Abbe numbers were about a quarter too high, and absorption near the edge was often only half the measured."}, "notes": ["The onsets share the error of HSE06's gap. In our tests on 150 semiconductors to which it gave 1 to 4 eV, HSE06 missed the measured gap by 0.3 eV on average, and was up to about 1 eV too narrow in ionic ones.", "The remaining notes are on the crystal's structure and ground state.", "The gap in r²SCAN is typically 20 to 30% too narrow, by our tests."], "caution": "The crystal's structure or ground state is in some doubt; see the notes after the results.", "structure": {"cell": {"a": 8.539, "c": 8.522}, "sites": [["Sr", "4a", 0, 0, 0], ["Y", "8d", 0.3848, 0.25, 0.125], ["S", "16e", 0.0709, 0.1744, 0.3162]], "relaxed_in": "r²SCAN", "starting_structure": "a calculated one from the Alexandria database"}, "values": {"refractive_index_at_long_wavelengths": 2.51, "electronic_permittivity": 6.3, "refractive_index_at_589_nm": 2.66, "refractive_index_at_589_nm_by_polarisation": {"across c": 2.66, "along c": 2.65}, "birefringence_at_long_wavelengths": 0.004, "birefringence_at_589_nm": 0.004, "abbe_number": 13, "onset_of_direct_absorption_at_1_per_μm_eV": 3.43, "onset_above_band_gap_eV": 0.29, "onset_of_direct_absorption_at_10_per_μm_eV": 3.81, "direct_absorption_at_589_nm_per_μm": 0, "efficiency_of_an_ideal_solar_cell_0.5_μm_thick_by_direct_absorption_percent": 1.8}, "ground_state": {"method": "r²SCAN", "program": "dft", "energy_above_hull_meV_per_atom": 80, "magnetic_order": "none"}, "notes_on_the_results": {"notes": ["Every transition is moved up by 0.54 eV, which makes the least direct gap 3.14 eV, as in HSE06. That is also its band gap.", "The transition across r²SCAN's least direct gap, at Γ, is weak: its Kane energy 2|p|²/m is 0.03 eV, as a mean over polarisations (0.04 across c and 0.00 along c). That is summed over the 2 transitions within about 0.03 eV of the lowest. The first transition at that point whose mean Kane energy is 1 eV or more lies 0.70 eV higher.", "The polarisations' onsets lie close together: their spread, from where one reaches 1 per μm to where all do, is 0.05 eV.", "Up to 10 eV, the mean ε₂, smoothed by 0.1 eV, has a peak of 10 at 5.6 eV.", "Sunlight (AM1.5G) offers 1.2 mA/cm² above the band gap of 3.14 eV, of which a film 500 nm thick on a mirror, with no reflection at its front, absorbs 0.7. With only the radiative loss of a perfect absorber with that gap, a film's efficiency would be 1.8%.", "The remaining notes are on the crystal's structure and ground state.", "The crystal lies 80 meV per atom above another structure of this formula, one from the Materials Project in space group Pnma."]}, "run_times": {"this_property": ["HSE06 single point with band energies (14 atoms, 3×3×3 k-mesh, bands at 3 k-points): 10 s on 16 vCPUs (AMD EPYC).", "r²SCAN single point with independent-particle optics (14 atoms, 4×4×4 k-mesh, 145 bands, k·p interpolation between the k-points): 82 s on 4 vCPUs (Intel Xeon).", "r²SCAN single point with independent-particle optics (14 atoms, 4×4×4 k-mesh, 1 k-point for the optics, 57 empty bands): 24 s on 4 vCPUs (Intel Xeon).", "Together these used 9.7 vCPU-minutes."]}}